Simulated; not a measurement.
{"formula": "Cs2Ba3(P2O7)2", "space_group": "P2_12_12_1", "property": "the gap and the moments in HISS, a hybrid with two range separations", "method": {"name": "a middle-range hybrid, starting from the crystal as relaxed in r²SCAN", "program": "dft", "run_in": "HISS", "in_general": "HISS has exact exchange only at middle range (Lucero et al., 2012). Spin–orbit coupling and zero-point motion are left out. Allowing for those, in our tests it usually beat HSE06 in main-group semiconductors above 1.5 eV (tetrahedral ones mostly within 0.3), copper and silver halides, and wide-gap ionic crystals, though there it stays too narrow. Narrower gaps were too wide, and transition-metal oxides' by up to 3 eV. The DFT code gives the levels and the moments, and our own scripts find the band edges among them.", "caveats": ["The authors of HISS fitted its three parameters partly to the band gaps of a small set of solids, and this crystal may have been among them."]}, "notes": ["The DFT code calculated the crystal as relaxed in r²SCAN, with no atom moved, in HISS, which has exact exchange only at middle range, on PBE: at most 36%, where two electrons are 0.8 Å apart, and none where they meet or are far apart."], "structure": {"cell": {"a": 9.017, "b": 9.641, "c": 18.807}, "sites": [["Cs", "4a", 0.0825, 0.1936, 0.127], ["Cs", "4a", 0.2288, 0.6663, 0.8285], ["Ba", "4a", 0.0644, 0.0309, 0.508], ["Ba", "4a", 0.0842, 0.1464, 0.8854], ["Ba", "4a", 0.2501, 0.6671, 0.1631], ["P", "4a", 0.0197, 0.8731, 0.0109], ["P", "4a", 0.1058, 0.9564, 0.714], ["P", "4a", 0.1195, 0.9558, 0.2951], ["P", "4a", 0.2153, 0.5902, 0.4936], ["O", "4a", 0.0034, 0.4832, 0.7254], ["O", "4a", 0.0318, 0.3076, 0.5585], ["O", "4a", 0.0361, 0.4877, 0.2299], ["O", "4a", 0.0463, 0.7649, 0.0681], ["O", "4a", 0.0886, 0.8145, 0.6809], ["O", "4a", 0.1139, 0.0735, 0.6598], ["O", "4a", 0.1162, 0.7156, 0.5045], ["O", "4a", 0.1173, 0.4655, 0.458], ["O", "4a", 0.1475, 0.9936, 0.3728], ["O", "4a", 0.1451, 0.9767, 0.0012], ["O", "4a", 0.1661, 0.3898, 0.9369], ["O", "4a", 0.1761, 0.8095, 0.2803], ["O", "4a", 0.2202, 0.4657, 0.0626], ["O", "4a", 0.2284, 0.0584, 0.2499]], "relaxed_in": "r²SCAN", "starting_structure": "a measured one from the Crystallography Open Database"}, "values": {"band_gap_by_HISS_in_eV": 7.5, "excess_of_the_least_direct_gap_over_the_band_gap_by_HISS_in_eV": 0}, "notes_on_the_results": {"notes": ["Band gap (HISS): 7.50 eV, direct, at Γ. The valence bands are as high at the zone-boundary point k = (0, 0, 0.5), to within 0.01 eV. r²SCAN's own gap is 5.53 eV, and direct. Here k is in the reciprocal axes of the conventional cell."]}, "run_times": {"this_calculation": ["HISS single point with band energies (92 atoms, 4 k-points, bands at 1 k-point): 72 min on 32 vCPUs (Intel Xeon)."]}}